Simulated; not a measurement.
{"formula": "Pr8B7Cl7", "space_group": "P-1", "property": "electric field gradients and quadrupole couplings", "method": {"name": "r²SCAN", "program": "our DFT code", "known_error": "In our tests on 74 crystals, 83 quadrupole couplings of various elements lay typically 10% from the measured ones, and within 25% four times in five, though small ones can be far off."}, "notes": ["The gradients are for atoms at rest. Vzz is the tensor's principal value of largest size. A coupling is the size of eQVzz/h, for the isotope's tabulated quadrupole moment Q (Stone, IAEA, INDC(NDS)-0833, 2021). A site's number counts its element's sites in the structure's order.", "In our tests on five metals of lanthanides with 4f in the core, each relaxed in both codes, our DFT code's and VASP's gradients at atoms other than the lanthanide and Pt differed by up to a quarter, and small ones and their asymmetries by more.", "Any hyperfine field from the 4f moments of Pr is left out.", "The remaining notes are on the crystal's structure and ground state.", "Pr is calculated as trivalent, with its 4f electrons held in the core, so their moment and levels are left out. Its PAW file is pslibrary's, regenerated with an added f projector that was set by agreement with VASP."], "caution": "Some of these results are doubtful; see the notes after them.", "values": {"sites": {"Pr1": {"Vzz_1e21_V_per_m2": null}, "Pr2": {"Vzz_1e21_V_per_m2": null}, "Pr3": {"Vzz_1e21_V_per_m2": null}, "Pr4": {"Vzz_1e21_V_per_m2": null}, "Pr5": {"Vzz_1e21_V_per_m2": null}, "Pr6": {"Vzz_1e21_V_per_m2": null}, "Pr7": {"Vzz_1e21_V_per_m2": null}, "Pr8": {"Vzz_1e21_V_per_m2": null}, "B1": {"Vzz_1e21_V_per_m2": 0.76, "asymmetry": 0.42, "isotope": "11B", "quadrupole_coupling_size_MHz": 0.75, "highest_NQR_line_MHz": 0.386}, "B2": {"Vzz_1e21_V_per_m2": 1.55, "asymmetry": 0.55, "isotope": "11B", "quadrupole_coupling_size_MHz": 1.52, "highest_NQR_line_MHz": 0.799}, "B3": {"Vzz_1e21_V_per_m2": 1.57, "asymmetry": 0.54, "isotope": "11B", "quadrupole_coupling_size_MHz": 1.54, "highest_NQR_line_MHz": 0.808}, "B4": {"Vzz_1e21_V_per_m2": -0.96, "asymmetry": 0.36, "isotope": "11B", "quadrupole_coupling_size_MHz": 0.941, "highest_NQR_line_MHz": 0.48}, "B5": {"Vzz_1e21_V_per_m2": -0.95, "asymmetry": 0.36, "isotope": "11B", "quadrupole_coupling_size_MHz": 0.932, "highest_NQR_line_MHz": 0.476}, "B6": {"Vzz_1e21_V_per_m2": -0.71, "asymmetry": 0.45, "isotope": "11B", "quadrupole_coupling_size_MHz": 0.699, "highest_NQR_line_MHz": 0.361}, "B7": {"Vzz_1e21_V_per_m2": -0.79, "asymmetry": 0.57, "isotope": "11B", "quadrupole_coupling_size_MHz": 0.772, "highest_NQR_line_MHz": 0.407}, "Cl1": {"Vzz_1e21_V_per_m2": 3.03, "asymmetry": 0.56, "Vzz_axis": "at 54° to its shortest bond (to Pr)", "isotope": "35Cl", "quadrupole_coupling_size_MHz": 5.99, "highest_NQR_line_MHz": 3.15}, "Cl2": {"Vzz_1e21_V_per_m2": 3.06, "asymmetry": 0.56, "Vzz_axis": "at 54° to its shortest bond (to Pr)", "isotope": "35Cl", "quadrupole_coupling_size_MHz": 6.05, "highest_NQR_line_MHz": 3.18}, "Cl3": {"Vzz_1e21_V_per_m2": 2.27, "asymmetry": 0.08, "Vzz_axis": "at 58° to its shortest bond (to Pr)", "isotope": "35Cl", "quadrupole_coupling_size_MHz": 4.48, "highest_NQR_line_MHz": 2.24}, "Cl4": {"Vzz_1e21_V_per_m2": -4.06, "asymmetry": 0.69, "Vzz_axis": "at 38° to its shortest bond (to Pr)", "isotope": "35Cl", "quadrupole_coupling_size_MHz": 8.01, "highest_NQR_line_MHz": 4.31}, "Cl5": {"Vzz_1e21_V_per_m2": -3.94, "asymmetry": 0.67, "Vzz_axis": "at 35° to its shortest bond (to Pr)", "isotope": "35Cl", "quadrupole_coupling_size_MHz": 7.78, "highest_NQR_line_MHz": 4.18}, "Cl6": {"Vzz_1e21_V_per_m2": -3.98, "asymmetry": 0.51, "Vzz_axis": "at 28° to its shortest bond (to Pr)", "isotope": "35Cl", "quadrupole_coupling_size_MHz": 7.87, "highest_NQR_line_MHz": 4.1}, "Cl7": {"Vzz_1e21_V_per_m2": -3.88, "asymmetry": 0.91, "Vzz_axis": "at 85° to its shortest bond (to Pr)", "isotope": "35Cl", "quadrupole_coupling_size_MHz": 7.67, "highest_NQR_line_MHz": 4.34}, "Cl8": {"Vzz_1e21_V_per_m2": 2.45, "asymmetry": 0.08, "Vzz_axis": "at 59° to its shortest bond (to Pr)", "isotope": "35Cl", "quadrupole_coupling_size_MHz": 4.84, "highest_NQR_line_MHz": 2.42}}}, "structure": {"cell": {"a": 7.79, "b": 9.173, "c": 14.366, "alpha": 81.87, "beta": 82.15, "gamma": 64.87}, "sites": [["Pr", "2i", 0.0049, 0.2816, 0.4166], ["Pr", "2i", 0.1113, 0.2949, 0.9682], ["Pr", "2i", 0.1427, 0.8403, 0.7999], ["Pr", "2i", 0.157, 0.5811, 0.2571], ["Pr", "2i", 0.3676, 0.4184, 0.7442], ["Pr", "2i", 0.3825, 0.16, 0.2001], ["Pr", "2i", 0.3816, 0.72, 0.0341], ["Pr", "2i", 0.4916, 0.7308, 0.5749], ["B", "2i", 0.0055, 0.3719, 0.2327], ["B", "2i", 0.0972, 0.5778, 0.874], ["B", "2i", 0.1114, 0.4228, 0.1262], ["B", "2i", 0.2912, 0.4623, 0.068], ["B", "2i", 0.2875, 0.538, 0.9321], ["B", "2i", 0.4916, 0.6435, 0.7475], ["B", "2i", 0.4937, 0.579, 0.8673], ["Cl", "1a", 0, 0, 0], ["Cl", "1d", 0.5, 0, 0], ["Cl", "2i", 0.1082, 0.9739, 0.6031], ["Cl", "2i", 0.1718, 0.3594, 0.5704], ["Cl", "2i", 0.2355, 0.1338, 0.7915], ["Cl", "2i", 0.2564, 0.8805, 0.2116], ["Cl", "2i", 0.3212, 0.6332, 0.432], ["Cl", "2i", 0.3838, 0.0246, 0.3971]], "relaxed_in": "r²SCAN", "starting_structure": "a measured one from the Crystallography Open Database"}, "ground_state": {"method": "r²SCAN", "program": "our DFT code", "energy_above_hull_meV_per_atom": 0, "magnetic_order_without_4f_moments": "none"}, "notes_on_the_results": {"notes": ["In 10²¹ V/m², Vzz comes out as −7.3 (asymmetry 0.41) at Pr1, −9.24 (asymmetry 0.14) at Pr2, +7.39 (asymmetry 0.95) at Pr3, +7.84 (asymmetry 0.12) at Pr4, +8.28 (asymmetry 0.09) at Pr5, +7.49 (asymmetry 0.92) at Pr6, −7.51 (asymmetry 0.34) at Pr7 and −9.28 (asymmetry 0.04) at Pr8. That isn't given as a value, since the 4f electrons are frozen as a round shell, which leaves out their own gradient.", "By Löwdin's projections, Cl4's p orbital along the axis of Vzz holds 1.87 electrons, and the two across it 1.80 each on average; Cl5's p orbital along the axis of Vzz holds 1.86 electrons, and the two across it 1.80 each on average; Cl6's p orbital along the axis of Vzz holds 1.86 electrons, and the two across it 1.80 each on average. These counts move charge from anions to cations, so they compare only between sites with like neighbours, and to about 0.03 electron. In our tests an imbalance of under 0.2 electron followed the gradient poorly.", "At B1, B2, B3, B4, B5, B6 and B7, a coarser mesh of k-points may change the gradient by up to a quarter, or by 0.04 × 10²¹ V/m² where it is small.", "Where the asymmetry is near 1, Vzz's sign and axis say little."]}, "run_times": {"this_property": ["Our DFT code, r²SCAN single point with electric field gradients, 2 runs (44 atoms): 60 s (80 k-points) and 87 s (126 k-points) on 16 vCPUs (AMD EPYC).", "Our DFT code, r²SCAN single point (44 atoms, 120 k-points): 2.6 min on 16 vCPUs (AMD EPYC).", "Together these used 81 vCPU-minutes."]}}